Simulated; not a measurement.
{"formula": "K5AgBr6", "space_group": "C2/m", "property": "refractive index and optical absorption", "method": {"name": "r²SCAN+rVV10 by independent particles, moved to HSE06's gap, without excitons, local fields, phonons or spin–orbit coupling", "program": "dft", "known_error": "In our tests on 54 crystals with direct gaps over 1.2 eV, it missed the refractive index measured below the gap by 3% on average, while Abbe numbers were about a quarter too high, and absorption near the edge was often only half the measured."}, "notes": ["The onsets rest on HSE06's gap, which is too narrow in such halides, and leave out excitons, which lower a real edge and so take back part of that error. In our tests on five, that gap lay from 1.5 eV under the measured edge of absorption to 0.3 above it.", "The remaining notes are on the crystal's structure and ground state.", "r²SCAN+rVV10 puts Cu's and Ag's filled d levels too high, so such a compound's gap is typically 1 to 2 eV too narrow, and can close."], "structure": {"cell": {"a": 7.828, "b": 13.585, "c": 7.814, "beta": 109.52}, "sites": [["K", "2a", 0, 0, 0], ["K", "4g", 0, 0.3293, 0], ["K", "4h", 0, 0.1659, 0.5], ["Ag", "2d", 0, 0.5, 0.5], ["Br", "4i", 0.2712, 0, 0.7344], ["Br", "8j", 0.2355, 0.3435, 0.7372]], "relaxed_in": "r²SCAN+rVV10", "starting_structure": "a calculated one from the Alexandria database"}, "values": {"refractive_index_at_long_wavelengths": 1.68, "electronic_permittivity": 2.83, "refractive_index_at_589_nm": 1.71, "birefringence_at_long_wavelengths": 0.003, "birefringence_at_589_nm": 0.004, "abbe_number": 35, "onset_of_direct_absorption_at_1_per_μm_eV": 5.22, "onset_above_band_gap_eV": 0.82, "onset_of_direct_absorption_at_10_per_μm_eV": 5.88, "direct_absorption_at_589_nm_per_μm": 0, "efficiency_of_an_ideal_solar_cell_0.5_μm_thick_by_direct_absorption_percent": 0.0}, "ground_state": {"method": "r²SCAN+rVV10", "program": "dft", "energy_above_hull_meV_per_atom": 27, "magnetic_order": "none"}, "notes_on_the_results": {"notes": ["Every transition is moved up by 0.87 eV, which makes the least direct gap 4.48 eV, as in HSE06. The band gap in HSE06 is 4.40 eV, and without phonons nothing is absorbed between the two.", "The transition across r²SCAN+rVV10's least direct gap, at Γ, is forbidden or nearly so: its Kane energy 2|p|²/m is under 0.01 eV. The first transition at that point whose mean Kane energy is 1 eV or more lies 0.77 eV higher.", "Direct absorption that is under 1 per μm, but can still matter in a thick piece, begins at the least direct gap of 4.48 eV.", "The polarisations' onsets lie close together: their spread, from where one reaches 1 per μm to where all do, is 0.06 eV.", "Up to 11 eV, the mean ε₂, smoothed by 0.1 eV, has peaks of 2.4 at 6.7 eV, 2.1 at 7.3 eV, 3.7 at 8.4 eV and 3.7 at 9.6 eV."]}, "run_times": {"this_property": ["HSE06 single point with band energies (12 atoms, 18 k-points, bands at 5 k-points): 25 s on 16 vCPUs (Intel Xeon).", "r²SCAN+rVV10 single point with independent-particle optics (12 atoms, 36 k-points, 121 bands, k·p interpolation between the k-points): 94 s on 4 vCPUs (Intel Xeon).", "r²SCAN+rVV10 single point with independent-particle optics (12 atoms, 36 k-points, 1 k-point for the optics, 33 empty bands): 46 s on 4 vCPUs (Intel Xeon).", "Together these used 16 vCPU-minutes."]}}